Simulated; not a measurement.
{"property": "cleavage", "host": "TaN", "host_structure": "ε-phase", "plane": "(0 0 0 1)", "series": ["The cleavage of ε-phase TaN", "The cleavage of ε-phase crystals on (0 0 0 1)"], "definition": "The work of separation is the energy to part the crystal at a cut, per unit area, and so is the sum of the two new faces' energies. The rigid one moves the two sides apart with no atom relaxed, and the traction is its slope with the opening. The cut is the one with the lowest relaxed work that was found in the plane's own cell, and the lowest work also counts any wider cell that was searched. Griffith's toughness is the stress intensity at which a sharp mode-I crack on this plane releases the lowest work, by anisotropic elasticity in plane strain. It is given as a range over the directions of the crack's front. It leaves out lattice trapping and plastic flow, so a ductile metal's real toughness is far higher. The z axis is the plane's normal, so a slab's upper face is (0 0 0 1).", "method": "r²SCAN in VASP 6.6.1 (a patched build), on 36 atoms that are 17.5 Å thick, in a cell of 5.20 × 5.20 Å at 60°, with about 12.5 Å of vacuum once they're apart. The learned potential PET-MAD ranked 7 cuts of the plane's own cell, and searched the lowest for other forms, in 182 relaxations from shakes and bursts of heat. No wider cell was searched. r²SCAN then relaxed the starts that are listed, and every value and structure here is DFT's. No atom was added or removed, and a reconstruction of a longer period would be missed. Forms in which N or O pairs as in a molecule were left out, where there was any other. Proposed forms in which a layer peels off were left out, since in a metastable crystal they begin another phase. So were clean faces on which the search's heat or hard shakes had put an atom on another element's site, or sunk one metal below another, which takes diffusion. The slab's middle, with 8 of its atoms, was held as in the crystal. The rest was relaxed on 25 k-points, and the energy is on 64 k-points, with Methfessel–Paxton smearing of 0.2 eV and, where its faces differ, a dipole correction. A relaxation had that only if the slab has a gap and its two vacuum levels differ by over 1 eV. The closed cell has the same points in the plane, and its cut was opened by lengthening its third vector, with fewer points along that as it opens, which can move the curve's tail by up to 3% of the work. All values are from plane waves to 600 eV and the PAW datasets Ta_sv_GW and N_GW_new. Stresses were corrected for the basis's Pulay stress. Moments, parallel on each face, were tried on any d elements among the atoms that lose bonds, and then also on any C or N that loses about three or more. A magnetic state is given if it's over 4 meV lower, so where moments are just setting in, a traction can be too high by a few per cent of the peak. PBEsol, RPBE and r²SCAN+rVV10 repeated the key energies, and the traction at r²SCAN's peak, as single points on its structures, strained to their own lattices, but for r²SCAN+rVV10, which is on r²SCAN's. The other functionals had the starting moments of r²SCAN's magnetic states, and tried no others. Bader's charges are from critic2. Neighbours are listed out to 2.49 Å, or to 1.22 times the nearest one's distance if that is more, and gaps are those on the k-mesh. There is no spin–orbit coupling, zero-point motion or temperature.", "known_errors": "The main method missed its check against published measurements, most of them taken from abstracts or at second hand: Griffith's toughness was off by 64% (1.3 MPa√m) at the median of 12 measured planes of metallic crystals, and too low in 9, as plastic flow adds to the real one, and the order was right in 60% of the pairs whose measurements differ by over 30%. The plane of lowest toughness was one that is seen to cleave most readily in 36 of 47 crystals. In a sample of planes, a finer k-mesh or a thicker slab moved the work by under 1%, but by 3% where a face reconstructs deeply. Single points in a second code, our DFT code, on the same structures gave most works within 2%, and all within about 4%. With dispersion a slab still attracts its images: twice the vacuum raised such functionals' works by up to 0.013 J/m², which is 3% of a layered crystal's. A harder search of the wider cells was then added wherever a wider form competes, except in metallic elements, but such a plane may have a still lower one. The traction is that of the cut of the lowest rigid work, and on the learned potential another cut's peak is over 10% lower in 4% of planes.", "doubts": ["Some of these results are doubtful; see the notes after them."], "rigid_work_of_separation_J_per_m2": {"r2SCAN": 8.28, "PBEsol": 8.32, "RPBE": 6.85, "r2SCAN+rVV10": 9.0}, "relaxed_work_of_separation_J_per_m2": {"r2SCAN": 6.69, "PBEsol": 6.96, "RPBE": 5.44, "r2SCAN+rVV10": 7.41}, "agreement_on_the_lowest_work": "The methods span 1.97 J/m², or 30% of their mean size.", "peak_traction_GPa": {"r2SCAN": 64.7, "PBEsol": 64.7, "RPBE": 56.3, "r2SCAN+rVV10": 66.5}, "agreement_on_the_traction": "The methods span 10.2 GPa, or 16% of their mean size.", "opening_at_the_peak_r2SCAN_ang": 0.53, "Griffith_toughness_r2SCAN_MPa_sqrt_m": [1.98, 1.98], "stiffness_along_the_normal_r2SCAN_GPa": 695, "cut": {"bonds_broken_in_the_cell": "1 Ta–N of 2.04 Å, 6 Ta–N of 2.16 Å", "outermost_atoms": "1 N on the upper face and 1 Ta + 2 N on the lower", "shape": "it shares one atomic plane's atoms between the sides", "bonds_broken_per_nm2": 29.9, "rigid_work_per_broken_bond_r2SCAN_eV": 1.73}, "perfect_crystal_r2SCAN": {"space_group": "P-62m (189)", "conventional_cell_to_which_the_indices_refer": {"a_ang": 5.201, "c_ang": 2.909, "gamma": 120.0}, "atoms": [{"element": "Ta", "neighbours_ang": "3 N at 2.041", "bader_charge_e": 1.28}, {"element": "N", "neighbours_ang": "1 Ta at 2.041, 4 Ta at 2.164", "bader_charge_e": -1.69}, {"element": "Ta", "neighbours_ang": "6 N at 2.164", "bader_charge_e": 1.89}]}, "rigid_opening_r2SCAN": {"columns": ["opening_ang", "energy_J_per_m2", "traction_GPa", "largest_moment_muB"], "rows": ["0 | 0.0 | -0.26 | –", "0.15 | 0.289 | 35.8 | –", "0.3 | 0.991 | 55.6 | –", "0.45 | 1.896 | 63.7 | –", "0.53 | 2.41 | 64.7 | –", "0.6 | 2.861 | 63.7 | –", "0.8 | 4.053 | 54.6 | –", "1.05 | 5.239 | 39.9 | –", "1.4 | 6.268 | 21.0 | 0.15", "1.9 | 7.046 | 12.1 | 0.16", "2.6 | 7.703 | 6.27 | 0.2", "3.6 | 8.077 | 1.95 | 0.22", "apart | 8.276 | – | 0.24"]}, "starts_on_the_coarser_mesh_r2SCAN": [{"start": "the rigid cut", "work_J_per_m2": 6.71}, {"start": "the rigid cut", "cut": {"bonds_broken_in_the_cell": "6 Ta–N of 2.16 Å", "outermost_atoms": "2 Ta on the upper face and 1 Ta + 3 N on the lower", "gap_between_its_atomic_planes_ang": 1.45}, "work_J_per_m2": 7.06}, {"start": "the rigid cut", "cut": {"bonds_broken_in_the_cell": "2 Ta–N of 2.04 Å, 6 Ta–N of 2.16 Å", "outermost_atoms": "2 N on the upper face and 1 Ta + 1 N on the lower", "shape": "it shares one atomic plane's atoms between the sides"}, "work_J_per_m2": 7.19}, {"start": "the potential's lowest", "cut": {"bonds_broken_in_the_cell": "6 Ta–N of 2.16 Å", "outermost_atoms": "2 Ta on the upper face and 1 Ta + 3 N on the lower", "gap_between_its_atomic_planes_ang": 1.45}, "work_J_per_m2": 7.47}, {"start": "the potential's lowest", "cut": {"bonds_broken_in_the_cell": "2 Ta–N of 2.04 Å, 6 Ta–N of 2.16 Å", "outermost_atoms": "2 N on the upper face and 1 Ta + 1 N on the lower", "shape": "it shares one atomic plane's atoms between the sides"}, "work_J_per_m2": 7.19}, {"start": "a trial of moments", "work_J_per_m2": 6.69, "ended": "as the one given"}, {"start": "a trial of moments that has some on C or N", "work_J_per_m2": 6.69}, {"start": "a shake of the best", "work_J_per_m2": 6.69}], "relaxed_slab_r2SCAN": {"work_function_eV": {"upper_face": 5.62, "lower_face": 4.09}, "moment_muB_per_cell": 0.66, "outermost_atoms_of_the_upper_face": [{"element": "N", "depth_ang": 0.0, "moved_outwards_ang": -0.2, "moved_sideways_ang": 0.69, "neighbours_ang": "2 Ta at 1.911", "bader_charge_e": -1.32, "moment_muB": -0.02}, {"element": "Ta", "depth_ang": 1.22, "moved_outwards_ang": 0.03, "moved_sideways_ang": 0.05, "neighbours_ang": "1 N at 1.911, 1 N at 2.156, 1 N at 2.206, 1 N at 2.241", "bader_charge_e": 1.49, "moment_muB": 0.21}], "outermost_atoms_of_the_lower_face": [{"element": "N", "depth_ang": 0.0, "moved_outwards_ang": -0.15, "moved_sideways_ang": 0.08, "neighbours_ang": "1 Ta at 1.942, 1 Ta at 2.017, 1 Ta at 2.082", "bader_charge_e": -1.5, "moment_muB": 0.0}, {"element": "Ta", "depth_ang": 0.05, "moved_outwards_ang": -0.2, "moved_sideways_ang": 0.08, "neighbours_ang": "2 N at 1.942", "bader_charge_e": 1.17, "moment_muB": -0.01}, {"element": "Ta", "depth_ang": 1.25, "moved_outwards_ang": 0.06, "moved_sideways_ang": 0.01, "neighbours_ang": "1 N at 2.017, 1 N at 2.082, 1 N at 2.202, 2 N at 2.223", "bader_charge_e": 1.76, "moment_muB": 0.0}], "structure": {"cell_ang": [[5.201, 0.0, 0.0], [2.6, 4.504, 0.0], [0.0, 0.0, 30.0]], "atoms_ang": ["Ta -0.080 0.000 6.453", "N -1.037 1.689 6.400", "N -1.037 -1.689 6.400", "N -3.148 0.000 9.195", "Ta -2.610 -1.505 7.648", "Ta -2.610 1.505 7.648", "Ta 0.011 0.000 9.177", "N -1.016 1.769 9.173", "N -1.016 -1.769 9.173", "N -3.163 0.000 12.083", "Ta -2.600 -1.500 10.608", "Ta -2.600 1.500 10.608", "Ta -0.001 0.000 12.095", "N -1.020 1.766 12.082", "N -1.020 -1.766 12.082", "N -3.160 0.000 14.978", "Ta -2.600 -1.501 13.523", "Ta -2.600 1.501 13.523", "Ta 0.000 0.000 14.978", "N -1.020 1.768 14.978", "N -1.020 -1.768 14.978", "N -3.156 0.000 17.887", "Ta -2.600 -1.501 16.432", "Ta -2.600 1.501 16.432", "Ta 0.004 0.000 17.905", "N -1.024 1.764 17.887", "N -1.024 -1.764 17.887", "N -3.141 0.000 20.785", "Ta -2.610 -1.507 19.344", "Ta -2.610 1.507 19.344", "Ta 0.010 0.000 20.762", "N -1.041 1.730 20.775", "N -1.041 -1.730 20.775", "N -2.470 0.000 23.503", "Ta -2.628 -1.462 22.283", "Ta -2.628 1.462 22.283"]}}, "notes_on_the_results": {"doubts": ["From either of two starts, a single point for PBEsol's value kept under half the moments of the state that it repeats, so it may be another magnetic state's.", "From either of two starts, a single point for RPBE's value kept under half the moments of the state that it repeats, so it may be another magnetic state's.", "r²SCAN gave the host's atoms at the faces moments of up to 0.24 μB, though the crystal isn't a magnet. It tends to overstate metals' magnetism."]}, "run_times": ["r²SCAN relaxation of the crystal, in VASP (6 atoms): 400 s on 32 vCPUs (Intel Xeon).", "a search of cuts and their faces on the learned potential PET-MAD (36 atoms): 639 s on 16 vCPUs (AMD EPYC).", "r²SCAN relaxation of a slab, in VASP, 8 runs (36 atoms): 2,194 to 8,261 s each on 32 vCPUs (AMD EPYC, Intel Xeon).", "r²SCAN relaxation of a slab, from a shake, in VASP (36 atoms): 6,154 s on 32 vCPUs (AMD EPYC).", "r²SCAN single point of a slab, in VASP, 6 runs (36 atoms): 914 to 7,689 s each on 32 vCPUs (AMD EPYC, Intel Xeon).", "r²SCAN single point of the closed cell, in VASP (36 atoms): 441 s on 32 vCPUs (Intel Xeon).", "r²SCAN single point of a partly opened cut, in VASP, 11 runs (36 atoms): 1,041 to 3,399 s each on 32 vCPUs (AMD EPYC, Intel Xeon).", "PBEsol relaxation of the crystal, in VASP (6 atoms): 101 s on 32 vCPUs (AMD EPYC).", "PBEsol single point of the closed cell, in VASP (36 atoms): 418 s on 32 vCPUs (Intel Xeon).", "PBEsol single point of a slab, in VASP, 4 runs (36 atoms): 2,637 to 3,294 s each on 32 vCPUs (AMD EPYC, Intel Xeon).", "PBEsol single point of a partly opened cut, in VASP (36 atoms): 2,196 s on 32 vCPUs (AMD EPYC).", "RPBE relaxation of the crystal, in VASP (6 atoms): 130 s on 32 vCPUs (AMD EPYC).", "RPBE single point of the closed cell, in VASP (36 atoms): 285 s on 32 vCPUs (AMD EPYC).", "RPBE single point of a slab, in VASP, 4 runs (36 atoms): 2,538 to 3,736 s each on 32 vCPUs (AMD EPYC).", "RPBE single point of a partly opened cut, in VASP (36 atoms): 723 s on 32 vCPUs (AMD EPYC).", "r²SCAN+rVV10 single point of the closed cell, in VASP (36 atoms): 491 s on 32 vCPUs (AMD EPYC).", "r²SCAN+rVV10 single point of a slab, in VASP, 2 runs (36 atoms): 2,141 to 4,107 s each on 32 vCPUs (AMD EPYC).", "r²SCAN+rVV10 single point of a partly opened cut, in VASP (36 atoms): 832 s on 32 vCPUs (AMD EPYC).", "r²SCAN phonons and stiffness of the unstrained crystal, in VASP (36 atoms): 3,948 s on 32 vCPUs (Intel Xeon)."]}